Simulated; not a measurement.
{"material": "amorphous Al₄₉Si₃₂Hf₁₉ oxynitride with 20% N", "family": "amorphous high-κ oxides", "design": {"base": "Al", "second": "Si", "second_percent": 32, "third": "Hf", "third_percent": 19, "fourth": null, "fourth_percent": 0, "nitrogen": 20}, "nominal_atomic_percent": {"Al": 18.88, "Hf": 7.32, "N": 12.29, "O": 49.18, "Si": 12.33}, "method": "One cell of this glass, which learned potentials quenched from the melt and DFT then relaxed. One cell's values scatter about the glass's. Springs kept the hot anions from pairing. So fast a quench leaves more disorder than a real glass has, and the composition may really crystallise or unmix. VASP then calculated the cells in r²SCAN+rVV10 at one k-point, without spin. A cell counts as relaxed if no force is over 0.15 eV/Å. A learned potential proposes how the ions follow a strain or a field, and directions in which it slides are pinned. That can leave one cell's modulus a fifth too high. The moduli are Voigt's averages, an upper bound. Neighbours are counted within 1.32 times the cation's usual distance to its three nearest anions, and their means are over the cations. The mean bond length averages each kind of bond's median. The formation energy is from the elements' crystals and molecules, whose runs had their own cutoff and k-meshes, with no correction. The electrons' responses are plain r²SCAN's. The spectrum is of independent electrons on a finer mesh, with the empty bands raised by HSE06's shift. Tauc's line is fitted where α is 30,000 to 200,000 per cm, and no gap is given where it ends well below the cells' lowest transitions. The index is at 633 nm, from ε∞ in a finite field, with that spectrum's dispersion.", "check_against_measurements": {"summary": "Against measurements on dense films and bulk glasses of oxides and oxynitrides, this method's mean error, and its root-mean-square error in a change, were: density 1% low and 5% (45 cases); Young's modulus 18% low and 21% (29 cases); index 1% high and 3% (34 cases); dielectric constant κ 3% low and 37% (76 cases); Tauc gap 13% low and 23% (31 cases, and 1 with no value). Over amorphous materials of all sorts, they were 1% high and 2% for 50 bond lengths, and 1% high and 13% for 53 coordination numbers. No formation energy or thermal conductivity was compared.", "properties": {"density": {"bar": "met", "least_change_taken_as_resolved": "12%"}, "Young's modulus": {"bar": "missed, with an error in a change of 21% (23% among films), against a bar of 11% and 64% for predicting no change", "least_change_taken_as_resolved": "26%"}, "refractive index": {"bar": "missed, with an error in a change of 4.1% among films, against a bar of 3.5% and 19% for predicting no change", "least_change_taken_as_resolved": "7%"}, "dielectric constant κ": {"bar": "missed, with an error in a change of 37% (45% among films), against a bar of 15% and 90% for predicting no change", "least_change_taken_as_resolved": "57%"}, "Tauc gap": {"bar": "missed, with an error in a change of 23%, against a bar of 9% and 39% for predicting no change", "least_change_taken_as_resolved": "26%"}, "mean bond length": {"bar": "missed, with an error in a change of 2.7% among films, against a bar of 2% and 22% for predicting no change", "least_change_taken_as_resolved": "4%"}, "mean coordination number": {"bar": "missed, with an error in a change of 13% (15% among films), against a bar of 10% and 69% for predicting no change", "least_change_taken_as_resolved": "17%"}}}, "atoms_in_the_cell": {"Al": 18, "Hf": 7, "N": 12, "O": 47, "Si": 12}, "density_g_per_cm3": 4.266, "youngs_modulus_gpa": 118.429, "mean_coordination": 4.459, "mean_bond_length_angstrom": 1.841, "formation_energy_ev_per_atom": -2.782, "bulk_modulus_gpa": 105.266, "shear_modulus_gpa": 45.116, "failures": [], "structure_from_the_learned_potential": {"cubic_cell_side_angstrom": 10.539, "positions_angstrom": {"Al": [[10.51, 8.369, 8.592], [4.809, 2.991, 4.714], [8.502, 3.851, 1.655], [4.456, 5.763, 4.744], [4.932, 9.099, 8.958], [9.583, 0.63, 7.212], [3.387, 0.22, 5.457], [4.497, 7.394, 2.145], [2.489, 3.177, 5.649], [2.128, 6.992, 10.357], [5.699, 4.114, 1.758], [6.972, 1.536, 1.052], [0.782, 3.214, 3.185], [6.574, 10.021, 6.245], [8.005, 5.914, 8.827], [9.948, 3.483, 5.97], [7.027, 7.97, 0.539], [10.257, 8.824, 1.203]], "Hf": [[3.752, 5.239, 7.703], [3.999, 9.903, 0.894], [1.27, 1.042, 1.181], [5.967, 9.659, 3.481], [9.241, 0.694, 3.601], [10.46, 6.322, 3.115], [8.77, 6.92, 6.115]], "N": [[6.401, 7.69, 2.358], [7.774, 0.966, 7.053], [3.845, 4.352, 5.625], [7.349, 0.366, 4.527], [1.134, 9.415, 7.548], [6.997, 8.298, 5.958], [7.602, 0.817, 9.963], [2.037, 9.676, 4.803], [3.963, 9.025, 2.919], [6.634, 3.253, 0.496], [3.317, 9.759, 9.466], [1.585, 5.59, 1.037]], "O": [[1.534, 9.562, 1.902], [9.924, 4.316, 2.954], [0.864, 3.251, 5.032], [3.185, 1.126, 1.14], [5.887, 10.245, 7.976], [7.122, 6.118, 7.214], [4.252, 4.873, 1.147], [7.227, 6.547, 10.199], [8.581, 6.677, 3.981], [5.716, 9.083, 0.006], [9.492, 4.587, 0.4], [4.535, 6.712, 6.242], [9.796, 7.185, 1.648], [10.226, 0.083, 0.316], [10.397, 8.016, 5.655], [0.699, 8.124, 10.185], [3.507, 7.667, 0.727], [3.397, 1.868, 4.843], [5.015, 10.119, 5.282], [9.463, 9.628, 2.66], [0.872, 3.897, 9.383], [1.521, 7.467, 3.409], [8.381, 2.017, 2.117], [7.265, 5.058, 2.268], [2.305, 3.38, 7.433], [6.137, 5.916, 4.394], [5.104, 4.618, 8.911], [0.571, 1.44, 3.062], [9.589, 5.131, 6.118], [7.769, 4.175, 8.766], [9.354, 7.076, 8.171], [5.892, 0.324, 1.89], [10.386, 2.308, 7.421], [2.336, 4.025, 3.098], [5.313, 7.614, 8.263], [3.717, 6.154, 3.15], [1.545, 1.273, 9.12], [6.134, 2.626, 5.741], [5.85, 2.277, 8.63], [8.807, 2.499, 5.077], [5.334, 3.207, 3.129], [8.532, 8.901, 0.256], [2.529, 6.297, 8.778], [0.859, 3.002, 1.211], [10.144, 0.067, 5.63], [3.07, 0.616, 7.106], [9.388, 9.919, 8.533]], "Si": [[7.427, 1.766, 5.542], [6.792, 1.009, 8.482], [1.176, 2.7, 8.384], [0.537, 4.369, 0.363], [5.995, 7.258, 6.853], [7.138, 6.377, 3.247], [2.249, 8.92, 3.306], [2.313, 10.442, 8.32], [0.749, 9.365, 5.861], [6.37, 3.658, 9.368], [2.923, 5.07, 2.038], [8.851, 10.293, 10.044]]}}, "structure_relaxed_by_dft": {"cubic_cell_side_angstrom": 10.521, "positions_angstrom": {"Al": [[10.483, 8.345, 8.572], [4.811, 2.998, 4.703], [8.493, 3.824, 1.684], [4.446, 5.754, 4.726], [4.924, 9.071, 8.942], [9.58, 0.622, 7.21], [3.388, 0.231, 5.459], [4.498, 7.377, 2.132], [2.5, 3.152, 5.67], [2.113, 6.998, 10.34], [5.682, 4.116, 1.734], [6.949, 1.529, 1.063], [0.794, 3.186, 3.186], [6.585, 10.011, 6.233], [7.986, 5.897, 8.787], [9.948, 3.471, 5.96], [7.014, 7.933, 0.536], [10.238, 8.817, 1.202]], "Hf": [[3.745, 5.263, 7.679], [4.012, 9.896, 0.916], [1.281, 1.036, 1.145], [5.975, 9.614, 3.516], [9.243, 0.689, 3.609], [10.475, 6.273, 3.045], [8.769, 6.899, 6.074]], "N": [[6.401, 7.654, 2.351], [7.768, 0.974, 7.048], [3.841, 4.347, 5.623], [7.324, 0.383, 4.528], [1.117, 9.428, 7.554], [6.979, 8.285, 5.882], [7.581, 0.822, 9.95], [2.045, 9.663, 4.808], [3.975, 9.005, 2.935], [6.605, 3.237, 0.48], [3.324, 9.762, 9.45], [1.558, 5.59, 1.051]], "O": [[1.55, 9.558, 1.896], [9.903, 4.267, 2.957], [0.884, 3.224, 5.032], [3.2, 1.136, 1.14], [5.888, 10.209, 7.961], [7.112, 6.112, 7.173], [4.241, 4.902, 1.137], [7.203, 6.517, 10.164], [8.594, 6.633, 3.956], [5.7, 9.034, 0.006], [9.458, 4.564, 0.415], [4.512, 6.724, 6.2], [9.763, 7.173, 1.624], [10.2, 0.073, 0.318], [10.384, 8.012, 5.669], [0.689, 8.119, 10.171], [3.474, 7.671, 0.742], [3.413, 1.87, 4.826], [5.005, 10.101, 5.3], [9.452, 9.597, 2.674], [0.841, 3.92, 9.365], [1.501, 7.463, 3.396], [8.357, 2.005, 2.126], [7.254, 5.027, 2.266], [2.31, 3.395, 7.445], [6.131, 5.892, 4.393], [5.09, 4.621, 8.884], [0.574, 1.425, 3.047], [9.595, 5.117, 6.116], [7.75, 4.155, 8.721], [9.328, 7.055, 8.157], [5.894, 0.29, 1.897], [10.381, 2.298, 7.415], [2.323, 4.032, 3.093], [5.304, 7.593, 8.223], [3.701, 6.156, 3.148], [1.537, 1.295, 9.155], [6.139, 2.66, 5.733], [5.812, 2.262, 8.608], [8.809, 2.491, 5.067], [5.308, 3.224, 3.113], [8.499, 8.885, 0.269], [2.504, 6.3, 8.762], [0.878, 2.994, 1.207], [10.129, 0.076, 5.614], [3.015, 0.668, 7.093], [9.347, 9.883, 8.514]], "Si": [[7.42, 1.781, 5.537], [6.774, 1.005, 8.468], [1.175, 2.713, 8.389], [0.522, 4.36, 0.373], [5.985, 7.253, 6.802], [7.138, 6.348, 3.242], [2.256, 8.906, 3.308], [2.305, 10.446, 8.323], [0.757, 9.36, 5.863], [6.35, 3.645, 9.342], [2.911, 5.077, 2.036], [8.818, 10.269, 10.026]]}}, "run_times": ["melt and quench on the learned potential PET-MAD-S 1.6 (with VASP's single points, to correct its pressure), 6 runs (96 to 101 atoms): 10,241 to 10,900 s each on 4 vCPUs (AMD EPYC).", "r²SCAN+rVV10 relaxation in VASP, 6 runs (96 to 101 atoms): 216 to 3,542 s each on 16 vCPUs (AMD EPYC, Intel Xeon).", "r²SCAN response to a field in VASP, 4 runs (96 to 101 atoms): 949 to 1,003 s each on 16 vCPUs (AMD EPYC).", "r²SCAN+rVV10 force constants in VASP, 4 runs (96 to 101 atoms): 590 to 704 s each on 16 vCPUs (AMD EPYC, Intel Xeon).", "r²SCAN+rVV10 elastic constants in VASP, 6 runs (96 to 101 atoms): 551 to 1,048 s each on 16 vCPUs (AMD EPYC, Intel Xeon).", "HSE06 levels in VASP, 4 runs (96 to 101 atoms): 135 to 229 s each on 16 vCPUs (AMD EPYC).", "r²SCAN optical spectrum in VASP, 4 runs (96 to 101 atoms): 292 to 670 s each on 16 vCPUs (AMD EPYC, Intel Xeon)."]}